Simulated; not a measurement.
{"formula": "LaTe3", "space_group": "Cmcm", "property": "Seebeck coefficient against doping and temperature", "of": {"carriers": "holes"}, "method": {"name": "Boltzmann equation at a constant relaxation time, on r²SCAN's bands with spin–orbit coupling and without rVV10", "program": "The DFT code and BoltzTraP2 26.3.1", "known_error": "In our tests on six undoped semimetals at 300 K, it had the wrong sign in four, and missed the measured coefficients by 9 to 177 μV/K. In later tests with the DFT code on ScAs and WSi₂, whose bands overlap by over 1 eV, it had the right signs, and missed their small coefficients by up to 7 μV/K. Our only test on a doped crystal whose bands overlap by over 0.1 eV in r²SCAN was Cu₃SbSe₄, which is really a semiconductor, and there it missed measured coefficients by up to 340 μV/K. Our checks add no k-points between the lines that a note describes, so a value can occasionally be off by several times what they show, above all where many bands cross near an edge, as in a supercell."}, "notes": ["Each mass is that of one parabolic band with as many holes and the same conductivity or Seebeck coefficient. Those are of the holes alone, and count the undoped crystal's own among them. The Seebeck mass is null where no such band was found.", "While one sign of carrier conducts, the coefficient depends on how the relaxation time changes with energy, and not on its length. The second set of values has scattering in proportion to the density of states, which in doped crystals missed measurements by more, nearly always falling short, and sometimes had the wrong sign. Among undoped semimetals it had the measured sign in CoSi, NbP, NbAs, TaAs and ScAs, but on r²SCAN's bands not in Fe₂VAl.", "Doping only moves the Fermi level in the static crystal's bands, which is crude at 10²¹ per cm³. Phonon drag and polarons are left out, and whether the crystal can be so doped or so heated isn't calculated."], "caution": "Some of these results are doubtful; see the notes after them.", "values": {"net_doping_per_cm3": [1e+18, 1e+19, 1e+20, 1e+21], "seebeck_coefficient_microvolt_per_K": {"300 K": [-2, -2, -2, -3], "600 K": [-4, -4, -4, -5], "900 K": [-6, -6, -6, -8]}, "seebeck_coefficient_with_scattering_by_density_of_states_microvolt_per_K": {"300 K": [-4, -4, -5, -26], "600 K": [-12, -12, -13, -36], "900 K": [-21, -21, -22, -42]}, "seebeck_coefficient_by_axis_microvolt_per_K": {"a": {"300 K": [-2, -2, -2, -3], "600 K": [-4, -4, -4, -6], "900 K": [-6, -6, -6, -8]}, "b": {"300 K": [10, 10, 10, 86], "600 K": [49, 49, 55, 103], "900 K": [90, 91, 94, 101]}, "c": {"300 K": [-2, -2, -2, -3], "600 K": [-4, -4, -4, -6], "900 K": [-6, -6, -6, -8]}}, "conductivity_over_relaxation_time_1e18_per_ohm_m_s": {"300 K": [650, 650, 640, 620], "600 K": [650, 650, 640, 620], "900 K": [650, 640, 640, 620]}, "conductivity_over_relaxation_time_by_axis_1e18_per_ohm_m_s": {"a": {"300 K": [990, 990, 990, 940], "600 K": [990, 990, 980, 940], "900 K": [990, 980, 980, 940]}, "b": {"300 K": [3.3, 3.3, 3.3, 5.5], "600 K": [3.5, 3.5, 3.6, 7.1], "900 K": [4.0, 4.1, 4.3, 7.6]}, "c": {"300 K": [950, 950, 950, 900], "600 K": [950, 950, 940, 900], "900 K": [950, 950, 940, 910]}}, "undoped_seebeck_coefficient_microvolt_per_K": {"300 K": -2, "600 K": -4, "900 K": -6}, "undoped_seebeck_coefficient_with_scattering_by_density_of_states_microvolt_per_K": {"300 K": -4, "600 K": -12, "900 K": -20}, "undoped_seebeck_coefficient_by_axis_microvolt_per_K": {"a": {"300 K": -2, "600 K": -4, "900 K": -6}, "b": {"300 K": 10, "600 K": 49, "900 K": 90}, "c": {"300 K": -2, "600 K": -4, "900 K": -6}}, "undoped_conductivity_over_relaxation_time_1e18_per_ohm_m_s": {"300 K": 650, "600 K": 650, "900 K": 650}, "undoped_conductivity_over_relaxation_time_by_axis_1e18_per_ohm_m_s": {"a": {"300 K": 990, "600 K": 990, "900 K": 990}, "b": {"300 K": 3.3, "600 K": 3.5, "900 K": 4.0}, "c": {"300 K": 950, "600 K": 950, "900 K": 950}}, "undoped_carriers_of_each_sign_per_cm3": {"300 K": 4.1e+21, "600 K": 4.1e+21, "900 K": 4.1e+21}, "fermi_level_below_the_valence_band_top_eV": {"300 K": [2.37, 2.37, 2.38, 2.52], "600 K": [2.36, 2.37, 2.38, 2.51], "900 K": [2.36, 2.36, 2.37, 2.49]}, "conductivity_mass_in_electron_masses": {"300 K": [0.44, 0.44, 0.45, 0.47], "600 K": [0.44, 0.44, 0.45, 0.47], "900 K": [0.45, 0.45, 0.45, 0.47]}, "seebeck_mass_in_electron_masses": {"300 K": [null, null, null, null], "600 K": [null, null, null, 0.21], "900 K": [0.17, 0.17, 0.17, 0.21]}, "overlap_of_these_bands_eV": 3.4}, "structure": {"cell": {"a": 4.432, "b": 26.629, "c": 4.384}, "sites": [["La", "4c", 0, 0.1693, 0.25], ["Te", "4c", 0, 0.2956, 0.25], ["Te", "4c", 0, 0.5709, 0.25], ["Te", "4c", 0, 0.9295, 0.25]], "relaxed_in": "r²SCAN+rVV10", "starting_structure": "a calculated one from the Materials Project"}, "ground_state": {"method": "r²SCAN+rVV10", "program": "dft", "energy_above_hull_meV_per_atom": 0, "magnetic_order": "none"}, "notes_on_the_results": {"notes": ["The undoped crystal's own electrons and holes change the coefficient by 10 μV/K or more up to 10²¹ per cm³ at 300 K, up to 10²¹ at 600 K and up to 10²¹ at 900 K, and the second set's often at heavier doping and lower temperature too. Those values, of which some even have their sign reversed, hang on the overlap, and on giving electrons and holes the same relaxation time. r²SCAN can close a real gap. HSE06 gives these bands no gap.", "The bands have an overlap of 3.40 eV, against an overlap of 3.61 eV without spin–orbit coupling. A narrow gap or an overlap can change much with the method, and these results with it. r²SCAN puts empty f bands too low and filled ones too high, so these results would be unreliable if the narrow f bands of La lay near a band edge, which this calculation doesn't tell.", "The sums count the calculated bands' states within 1.2 eV of the band edges, with BoltzTraP2's limit on the Fermi function's argument (fd._FD_XMAX) set to 60. For the second set, our script finds the mean squared velocity at each energy in bins of 0.005 meV, on up to eight randomly shifted k-meshes.", "BoltzTraP2 interpolated the bands from 2,028 k-points that symmetry leaves distinct, and misses further points in and around the overlap by about 9 meV. The crystal's lattice planes lie up to 13.3 Å apart, so each k-point near a band edge was put on a line of 16 across the zone, at right angles to those planes. As a check, the sums were repeated with lines of half as many, and with a Fourier series that is smoother from one line to the next, and on a coarser mesh of the interpolated bands, each time with other random shifts. That changes the given tables of Seebeck coefficients and conductivities by 3% or less, with a coefficient's size taken as at least 86 μV/K and at most 500.", "If the real crystal has a gap, even HSE06 may leave it too narrow or closed, since the structure was relaxed without one, which can move the bonds that set it.", "The undoped values hang on the overlap, and the coefficient above all on the assumption that electrons and holes have the same relaxation time.", "The values without an axis are for grains of all orientations side by side. It can conduct under 5% as well along b as it does at best, so the coefficient there is of little use, and a few carriers of the other sign can set it.", "No doping that was calculated gives the coefficient the carriers' own sign, so they have no power factor."]}, "run_times": {"this_property": ["r²SCAN single point, 2 runs (8 atoms): 8 s (48 k-points) and 23 s (336 k-points) on 4 vCPUs (AMD EPYC).", "r²SCAN single point with band energies (8 atoms, 243 k-points, bands at 182 k-points): 12 s on 16 vCPUs (AMD EPYC).", "r²SCAN+SOC single point with band energies, 10 runs (8 atoms, 196 k-points): from 31 s (bands at 37 k-points) to 10 min (bands at 218 k-points) on 16 vCPUs, summing to 32 min.", "BoltzTraP2, band interpolation and Boltzmann transport, 4 runs (8 atoms, 20 bands): from 75 s to 2.4 min (both of those: 2,028 irreducible k-points) on 4 vCPUs, summing to 6.9 min.", "Together these used 9.0 vCPU-hours."]}}